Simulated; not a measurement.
{"material": "amorphous In₇₇Sn₁₇Ga₆ oxide", "family": "amorphous oxide semiconductors", "design": {"base": "In", "second": "Sn", "second_percent": 17, "third": "Ga", "third_percent": 6, "fourth": null, "fourth_percent": 0}, "nominal_atomic_percent": {"Ga": 2.32, "In": 29.79, "O": 61.32, "Sn": 6.58}, "method": "One cell of this glass, which learned potentials quenched from the melt and DFT then relaxed. One cell's values scatter about the glass's. Springs kept the hot anions from pairing. So fast a quench leaves more disorder than a real glass has, and the composition may really crystallise or unmix. VASP then calculated the cells in r²SCAN+rVV10 at one k-point, without spin. A cell counts as relaxed if no force is over 0.15 eV/Å. A learned potential proposes how the ions follow a strain or a field, and directions in which it slides are pinned. That can leave one cell's modulus a fifth too high. The moduli are Voigt's averages, an upper bound. Neighbours are counted within 1.32 times the cation's usual distance to its three nearest anions, and their means are over the cations. The mean bond length averages each kind of bond's median. The formation energy is from the elements' crystals and molecules, whose runs had their own cutoff and k-meshes, with no correction. The electrons' responses are plain r²SCAN's. ε∞ is from our DFT code, by perturbation theory on a 3×3×3 mesh, with the cells as VASP had relaxed them. The ions' part of κ is VASP's, with Born charges from a finite field at one k-point. The spectrum is VASP's, of independent electrons on a 3×3×3 mesh, with the empty bands raised by HSE06's shift. Tauc's line is fitted where α is 30,000 to 200,000 per cm, and no gap is given where it ends well below the cells' lowest transitions. The index is at 633 nm, from our DFT code's ε∞, with that spectrum's dispersion.", "check_against_measurements": {"summary": "Against measurements on dense films and bulk glasses of oxides and oxynitrides, this method's mean error, and its root-mean-square error in a change, were: density 1% low and 5% (45 cases); Young's modulus 18% low and 21% (29 cases); index 1% high and 3% (34 cases); dielectric constant κ 3% low and 37% (76 cases); Tauc gap 13% low and 23% (31 cases, and 1 with no value). Over amorphous materials of all sorts, they were 1% high and 2% for 50 bond lengths, and 1% high and 13% for 53 coordination numbers. No formation energy or thermal conductivity was compared. Those cases had ε∞ from VASP's finite field at one k-point, so the index and κ with our DFT code's ε∞ haven't been compared with measurements.", "properties": {"density": {"bar": "met", "least_change_taken_as_resolved": "12%"}, "Young's modulus": {"bar": "missed, with an error in a change of 21% (23% among films), against a bar of 11% and 64% for predicting no change", "least_change_taken_as_resolved": "26%"}, "refractive index": {"bar": "missed, with an error in a change of 4.1% among films, against a bar of 3.5% and 19% for predicting no change", "least_change_taken_as_resolved": "7%"}, "dielectric constant κ": {"bar": "missed, with an error in a change of 37% (45% among films), against a bar of 15% and 90% for predicting no change", "least_change_taken_as_resolved": "57%"}, "mean bond length": {"bar": "missed, with an error in a change of 2.7% among films, against a bar of 2% and 22% for predicting no change", "least_change_taken_as_resolved": "4%"}, "mean coordination number": {"bar": "missed, with an error in a change of 13% (15% among films), against a bar of 10% and 69% for predicting no change", "least_change_taken_as_resolved": "17%"}}}, "atoms_in_the_cell": {"Ga": 2, "In": 30, "O": 62, "Sn": 7}, "density_g_per_cm3": 6.723, "youngs_modulus_gpa": 105.15, "mean_coordination": 5.564, "mean_bond_length_angstrom": 2.132, "formation_energy_ev_per_atom": -1.772, "static_dielectric_constant": 15.723, "refractive_index": 2.191, "bulk_modulus_gpa": 94.415, "shear_modulus_gpa": 40.0, "electronic_dielectric_constant": 4.477, "hse06_gap_between_levels_at_gamma_ev": 1.86, "failures": [], "structure_from_the_learned_potential": {"cubic_cell_side_angstrom": 11.033, "positions_angstrom": {"Ga": [[2.465, 11.018, 9.521], [0.518, 6.127, 6.767]], "In": [[9.389, 10.734, 3.909], [7.052, 6.358, 9.859], [10.817, 4.776, 3.641], [8.505, 2.664, 5.484], [1.091, 1.27, 5.343], [7.507, 9.346, 0.703], [5.443, 7.144, 1.953], [5.346, 3.87, 0.32], [10.664, 8.034, 1.561], [0.797, 8.803, 4.647], [3.9, 5.804, 8.41], [10.172, 6.879, 9.473], [8.516, 5.56, 6.752], [10.665, 2.862, 0.504], [10.339, 3.118, 8.193], [4.836, 8.179, 5.722], [7.2, 0.414, 9.005], [4.385, 0.599, 6.938], [2.055, 5.719, 0.413], [2.557, 3.606, 6.429], [4.819, 8.806, 9.145], [5.683, 4.658, 4.397], [2.646, 6.466, 4.177], [7.775, 8.735, 6.863], [8.231, 5.059, 1.547], [10.335, 10.742, 7.332], [10.444, 10.849, 10.447], [5.953, 10.313, 3.681], [7.699, 1.571, 1.999], [2.552, 2.914, 9.735]], "O": [[4.698, 6.896, 3.969], [8.971, 7.301, 5.712], [6.618, 0.161, 11.026], [0.981, 10.122, 6.247], [8.291, 7.189, 8.316], [6.261, 5.684, 0.76], [4.606, 3.989, 2.455], [0.182, 7.734, 7.695], [10.196, 0.841, 1.302], [5.007, 9.332, 1.992], [3.563, 4.778, 10.304], [7.439, 7.823, 2.104], [5.176, 7.337, 7.606], [1.554, 2.473, 2.001], [3.447, 9.972, 7.973], [8.772, 1.637, 3.782], [10.325, 1.64, 6.454], [6.33, 9.841, 7.964], [9.753, 6.401, 2.622], [4.166, 2.172, 0.145], [9.56, 4.435, 5.254], [6.066, 1.613, 7.845], [6.47, 5.335, 6.351], [9.473, 9.022, 0.105], [9.02, 10.503, 8.875], [6.373, 2.883, 5.416], [9.821, 1.952, 9.824], [4.209, 3.853, 7.643], [1.315, 2.837, 7.936], [6.828, 8.58, 4.819], [8.898, 10.257, 5.917], [3.398, 1.312, 8.724], [3.701, 10.098, 10.728], [5.665, 1.081, 2.582], [0.616, 6.471, 4.94], [7.797, 10.508, 2.519], [10.352, 5.262, 7.916], [3.517, 7.191, 1.011], [9.993, 8.782, 3.516], [7.32, 5.551, 3.469], [2.187, 5.558, 7.146], [9.798, 3.758, 2.106], [3.55, 4.567, 4.774], [0.875, 10.148, 8.915], [1.226, 3.308, 4.576], [3.081, 1.664, 5.663], [1.897, 8.144, 3.026], [2.933, 7.609, 9.116], [2.653, 8.058, 5.823], [4.784, 10.265, 5.366], [0.531, 0.031, 3.742], [7.308, 3.185, 0.88], [8.874, 5.811, 10.704], [0.547, 7.047, 11.011], [1.008, 9.655, 1.039], [6.211, 8.163, 10.542], [1.778, 5.219, 2.56], [1.401, 0.997, 10.756], [0.976, 4.075, 10.584], [8.285, 3.429, 7.5], [3.066, 11.003, 2.153], [6.122, 4.62, 9.239]], "Sn": [[1.939, 8.694, 7.693], [2.79, 3.517, 3.139], [2.938, 9.032, 1.479], [8.317, 7.343, 3.838], [4.721, 0.455, 0.935], [1.157, 0.54, 1.813], [6.184, 3.597, 7.437]]}}, "structure_relaxed_by_dft": {"cubic_cell_side_angstrom": 11.012, "positions_angstrom": {"Ga": [[2.466, 10.995, 9.507], [0.497, 6.118, 6.753]], "In": [[9.367, 10.714, 3.897], [7.034, 6.349, 9.838], [10.794, 4.756, 3.636], [8.488, 2.653, 5.488], [1.093, 1.254, 5.333], [7.496, 9.326, 0.698], [5.433, 7.134, 1.946], [5.345, 3.862, 0.303], [10.648, 8.009, 1.561], [0.772, 8.77, 4.643], [3.89, 5.799, 8.395], [10.145, 6.899, 9.464], [8.492, 5.556, 6.754], [10.648, 2.856, 0.497], [10.315, 3.122, 8.188], [4.838, 8.16, 5.713], [7.203, 0.43, 8.99], [4.384, 0.609, 6.921], [2.053, 5.71, 0.408], [2.542, 3.607, 6.407], [4.813, 8.8, 9.133], [5.673, 4.643, 4.38], [2.647, 6.457, 4.166], [7.768, 8.731, 6.858], [8.222, 5.05, 1.536], [10.325, 10.729, 7.326], [10.427, 10.81, 10.43], [5.951, 10.309, 3.68], [7.709, 1.566, 1.97], [2.553, 2.915, 9.703]], "O": [[4.7, 6.879, 3.96], [8.974, 7.288, 5.707], [6.606, 0.166, 11.002], [0.985, 10.107, 6.229], [8.271, 7.192, 8.305], [6.252, 5.674, 0.757], [4.595, 3.978, 2.436], [0.172, 7.738, 7.68], [10.153, 0.83, 1.306], [5.003, 9.326, 1.997], [3.563, 4.774, 10.285], [7.435, 7.798, 2.096], [5.175, 7.325, 7.605], [1.546, 2.47, 1.985], [3.447, 9.953, 7.951], [8.716, 1.623, 3.788], [10.305, 1.64, 6.443], [6.321, 9.838, 7.956], [9.744, 6.374, 2.615], [4.155, 2.169, 0.142], [9.549, 4.422, 5.262], [6.053, 1.616, 7.84], [6.45, 5.331, 6.332], [9.459, 8.976, 0.085], [8.999, 10.46, 8.856], [6.349, 2.868, 5.408], [9.792, 1.932, 9.803], [4.188, 3.843, 7.632], [1.309, 2.842, 7.916], [6.827, 8.563, 4.812], [8.889, 10.243, 5.91], [3.394, 1.314, 8.699], [3.699, 10.076, 10.713], [5.666, 1.097, 2.582], [0.612, 6.462, 4.921], [7.784, 10.483, 2.504], [10.325, 5.262, 7.922], [3.509, 7.182, 1.011], [9.967, 8.763, 3.506], [7.316, 5.525, 3.465], [2.18, 5.561, 7.123], [9.772, 3.727, 2.107], [3.545, 4.56, 4.764], [0.872, 10.127, 8.898], [1.216, 3.293, 4.56], [3.082, 1.662, 5.638], [1.896, 8.139, 3.024], [2.919, 7.594, 9.106], [2.66, 8.043, 5.811], [4.787, 10.249, 5.361], [0.521, 0.029, 3.73], [7.302, 3.175, 0.853], [8.865, 5.788, 10.674], [0.553, 7.037, 10.986], [1.0, 9.637, 1.031], [6.191, 8.149, 10.534], [1.778, 5.204, 2.551], [1.388, 0.994, 10.745], [0.972, 4.072, 10.552], [8.261, 3.418, 7.503], [3.056, 10.992, 2.158], [6.112, 4.605, 9.223]], "Sn": [[1.94, 8.675, 7.674], [2.785, 3.504, 3.131], [2.933, 9.022, 1.482], [8.305, 7.317, 3.835], [4.715, 0.462, 0.944], [1.143, 0.537, 1.819], [6.164, 3.594, 7.423]]}}, "run_times": ["r²SCAN response to a field in our DFT code, 4 runs (98 to 101 atoms): 32 s each on one H100."]}